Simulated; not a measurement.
{"formula": "CuScSn2S5", "space_group": "Cmc2_1", "property": "effective masses", "method": {"name": "r²SCAN without spin–orbit coupling or phonons, as the bare bands' conductivity masses, averaged over each edge's carriers at 300 K", "program": "The DFT code and BoltzTraP2 26.3.1"}, "notes": ["A carrier's mass is the harmonic mean over directions.", "The distance to the next band is the least at one k-point, among the states within 0.1 eV of the edge.", "Coordinates of k are in the reciprocal axes of the conventional cell.", "The remaining notes are on the crystal's structure and ground state.", "r²SCAN puts Cu's and Ag's filled d levels too high, so such a compound's gap is typically 0.6 to 1.1 eV too narrow, and can close."], "caution": "Some of these results are doubtful; see the notes after them.", "values": {"electron_mass_mₑ": 0.96, "electron_masses_by_direction_mₑ": {"along a": 0.78, "along c": 0.92, "along b": 1.3}, "electron_density_of_states_mass_mₑ": 1.4, "effective_density_of_conduction_states_at_300_K_per_cm3": 4e+19, "conduction_bottom_at": "near k = (0.45, 1, 0)", "distance_to_the_next_conduction_band_eV": 0.16, "hole_mass_mₑ": 1.1, "hole_masses_by_direction_mₑ": {"along a": 0.46, "along c": 2.4, "along b": 35}, "hole_density_of_states_mass_mₑ": 2.3, "effective_density_of_valence_states_at_300_K_per_cm3": 9e+19, "valence_top_at": "Γ", "distance_to_the_next_valence_band_eV": 0.0}, "structure": {"cell": {"a": 3.697, "b": 16.913, "c": 12.879}, "sites": [["Cu", "4a", 0, 0.0802, 0], ["Sc", "4a", 0, 0.2968, 0.3698], ["Sn", "4a", 0, 0.3527, 0.0975], ["Sn", "4a", 0, 0.4395, 0.784], ["S", "4a", 0, 0.0221, 0.1571], ["S", "4a", 0, 0.1385, 0.3765], ["S", "4a", 0, 0.2091, 0.7237], ["S", "4a", 0, 0.2167, 1.001], ["S", "4a", 0, 0.4457, 0.402]], "relaxed_in": "r²SCAN", "starting_structure": "a calculated one from the Alexandria database"}, "ground_state": {"method": "r²SCAN", "program": "dft", "energy_above_hull_meV_per_atom": 81, "magnetic_order": "none"}, "notes_on_the_results": {"notes": ["The gap of these bands, 0.34 eV, is well under HSE06's with spin–orbit coupling, 0.99, so their edges may be other states than the real ones, or have other shapes."], "on_the_method": {"known_error": "These bands' gap is far from HSE06's, which our tests don't cover, and a light band's mass can then be off by a factor of two or more."}}, "run_times": {"this_property": ["r²SCAN single point with band energies, 6 runs (18 atoms, 81 k-points): from 13 s (bands at 34 k-points) to 49 s (bands at 243 k-points) on 16 vCPUs (AMD EPYC), summing to 3.5 min.", "r²SCAN single point with band energies (18 atoms, 81 k-points, bands at 1 k-point): 21 s on 4 vCPUs (Intel Xeon).", "BoltzTraP2, band interpolation and Boltzmann transport (18 atoms, 6 bands, 426 irreducible k-points): 12 s on 4 vCPUs (AMD EPYC).", "Together these used 58 vCPU-minutes."]}}